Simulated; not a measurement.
{"formula": "GdSbI6", "space_group": "C2", "property": "relaxed structure and formation energy", "method": {"name": "r²SCAN+rVV10", "program": "our DFT code", "known_error": "On layered crystals in our tests, it missed measured formation enthalpies by 0.08 eV per atom and volumes by 1.9% on average. Its competing phases and elements may have used any of our builds. Put on one zero, their energies agreed within 0.13 meV per atom in nine of ten, but about one magnetic run in fifty ended in another state."}, "notes": ["The values with spin–orbit coupling rest on a further run, with no atom moved and the spins started along c. All the others leave it out. In our tests on six compounds, our DFT code and VASP differed by 0.01 eV per atom on average in the coupling's effect on the formation energy.", "The hull is built from a list of measured and predicted phases of these elements, in the same method. Most of those were relaxed by a learned potential and then loosely by DFT, which in a few left the potential's cell as it was.", "A label such as I1 counts that element's sites, in the structure's order.", "Through its 6 I, Gd shares edges with 3 Sb. Through its 6 I, Sb shares edges with 3 Gd.", "Our list of phases has no other structure of this formula, so none was compared.", "The gap of a halide in r²SCAN+rVV10 is typically 25 to 35% too narrow, by our tests.", "With spin–orbit coupling a gap in r²SCAN+rVV10 is usually too narrow, so it needn't be nearer the real one than the gap without.", "r²SCAN+rVV10 can choose the wrong magnetic order, or give one to a crystal that really has none."], "caution": "Some of these results are doubtful; see the notes after them.", "values": {"formation_energy_eV_per_atom": -0.977, "energy_above_hull_meV_per_atom": 4, "cohesive_energy_eV_per_atom": 2.95, "band_gap_eV": 2.26, "gap_is_direct": false, "least_direct_gap_eV": 2.3, "density_g_per_cm3": 5.08, "volume_Å3_per_atom": 42.5, "magnetic_order": "ferromagnetic", "kind_of_order_is_decided_in_this_method": false, "net_moment_μB_per_formula_unit": 7.0, "formation_energy_with_spin_orbit_eV_per_atom": -0.96, "band_gap_with_spin_orbit_eV": 1.95, "dimensions_of_bonding": 2, "is_polar": true, "nearest_neighbours_Å": {"Sb–I": 3.02, "Gd–I": 3.05}, "neighbours": {"Gd": "6 I at 3.05 Å [GdI₆ octahedron]", "Sb": "6 I (4 at 3.02 and 2 at 3.04 Å) [SbI₆ octahedron]", "I1": "1 Sb at 3.04 Å and 1 Gd at 3.05 Å", "I2": "1 Sb at 3.02 Å and 1 Gd at 3.05 Å", "I3": "1 Sb at 3.02 Å and 1 Gd at 3.05 Å"}, "lowest_mixture_of_other_formulas": [{"formula": "GdI3", "space_group": "R-3", "share_of_atoms": 0.5, "formation_energy_eV_per_atom": -1.594, "structure_is_by_analogy": true}, {"formula": "SbI3", "space_group": "R-3", "share_of_atoms": 0.5, "formation_energy_eV_per_atom": -0.367, "structure_is_from": "the Materials Project"}], "energy_above_that_mixture_meV_per_atom": 4}, "structure": {"cell": {"a": 7.519, "b": 13.012, "c": 7.381, "beta": 109.67}, "sites": [["Gd", "2a", 0, 0, 0], ["Sb", "2a", 0, 0.6667, 0], ["I", "4c", 0.2426, 0.8324, 0.2557], ["I", "4c", 0.246, 0.6648, 0.7494], ["I", "4c", 0.2499, 0.0036, 0.7484]], "relaxed_in": "r²SCAN+rVV10", "before_relaxation": {"source": "a calculated one from the Open Quantum Materials Database", "space_group": "C2", "cell": {"a": 7.674, "b": 13.306, "c": 7.664, "beta": 108.99}, "sites": [["Gd", "2a", 0, 0, 0], ["Sb", "2a", 0, 0.6673, 0], ["I", "4c", 0.2267, 0.833, 0.2477], ["I", "4c", 0.2455, 0.6591, 0.7579], ["I", "4c", 0.2484, 0.0092, 0.7576]]}}, "notes_on_the_results": {"notes": ["DFT reaches this structure both by itself and after a learned potential has taken the relaxation's first steps. No distortion of lower symmetry was looked for, except any that an order of spins or orbitals brings, so the crystal may be unstable against one.", "Another state ties with parallel spins, which are shown by convention.", "The strongest bonds, judged by their lengths, form layers, and the shortest contact between those is I–I at 4.24 Å.", "The formation energy is relative to ferromagnetic hcp Gd, rhombohedral Sb and solid I₂.", "The magnetic order is undecided, since the lowest states are too close to rank with confidence. The spins lie 7.4 Å or more apart and hardly couple, so they would be paramagnetic at all but the lowest temperatures.", "The band gap runs from the top of the valence bands at a point near k = (0.23, 0.23, 0.21) in the majority spin to the bottom of the conduction bands at a point near k = (0.67, 0, −0.2) in the other. The least direct gap within one spin lies at a point near k = (0.24, 0.06, 0.23). Here k is in the reciprocal axes of the conventional cell."]}, "run_times": {"relaxation_and_ground_state": ["The learned potential PET-OMat, first guess at the structure, which DFT may not use (8 atoms): 13 s on 4 vCPUs (Intel Xeon).", "Our DFT code, r²SCAN+rVV10 single point, 13 runs (spin-polarised): from 9 s (8 atoms, 3×3×3 k-mesh, light settings) to 47 s (16 atoms, 12 k-points, light settings) on 4 vCPUs, summing to 5.0 min.", "Our DFT code, r²SCAN+rVV10 relaxation, 3 runs (8 atoms, spin-polarised): from 45 s (3×3×3 k-mesh, 2 steps) to 79 s (5×5×5 k-mesh, 2 steps) on 4 vCPUs, summing to 2.8 min.", "Our DFT code, r²SCAN+rVV10 relaxation, 3 runs (spin-polarised): from 9 s (8 atoms, 3×3×3 k-mesh, 4 steps) to 1.9 min (16 atoms, 90 k-points, 2 steps) on 16 vCPUs, summing to 2.6 min.", "Our DFT code, r²SCAN+rVV10 single point with band energies, 2 runs (8 atoms, 180 k-points, spin-polarised): 25 s (bands at 79 k-points) and 30 s (bands at 34 k-points) on 16 vCPUs (AMD EPYC).", "Our DFT code, r²SCAN+rVV10 single point with band energies, 2 runs (8 atoms, 180 k-points, spin-polarised): 84 s (bands at 10 k-points) and 3.4 min (bands at 42 k-points) on 4 vCPUs (Intel Xeon).", "Our DFT code, r²SCAN+rVV10 single point with band energies (8 atoms, 3×3×3 k-mesh, bands at 19 k-points, spin-polarised): 20 s on 16 vCPUs (Intel Xeon).", "Our DFT code, r²SCAN+rVV10+SOC single point with band energies (8 atoms, 3×3×3 k-mesh, bands at 19 k-points): 16 min on 4 vCPUs (Intel Xeon Platinum 8259CL).", "Our DFT code, r²SCAN+rVV10+SOC single point with band energies (8 atoms, 3×3×3 k-mesh, with a search for the band edges over many further k-points): 9.2 min on 16 vCPUs (AMD EPYC).", "Together these used 5.4 vCPU-hours."]}}